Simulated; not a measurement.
{"material": "Pm-3m PdCu₃(111) on Pm-3m PrHg(111)", "family": "joints between two conductors", "design": {"substrate": "PrHg", "film": "PdCu3", "fit": 1}, "method": "One abrupt interface between two stoichiometric slabs in vacuum, at 0 K, with the film strained to the substrate. Indices are on the axes of each space group's standard setting. Each crystal was relaxed beforehand in r²SCAN+rVV10 in VASP. The learned potential PET-MAD ranked its faces and endings, and with D3 chose the arrangement, and but for magnetic metals and some other magnets set the film's thinning and inner displacements and each slab's far face, which DFT holds as they are. r²SCAN+rVV10 in our DFT code (PAW, 480 eV, dipole correction) relaxed up to 6 Å on each side of the interface, and the same atoms of each slab alone, for up to three pairs of endings. The values are those of the pair with the highest work of separation less the cost of its two cuts, which is the potential's less what the bare slabs gain in DFT.", "check_against_measurements": {"summary": "The works were compared with published values for 30 pairs. The 6 pairs of solid elements, whose values rest on estimated surface energies, were 0.27 J/m² off (root mean square), but the 24 of a metal on a carbide, nitride or boride, mostly measured as liquid drops and then raised by 28% (the median by which the solid metals' calculated surface energies exceed their liquids' measured surface tensions), were 1.3 J/m² too high on average, and their differences hardly beat predicting none (1.15 against 1.26 J/m²). The work functions of 41 faces, nearly all of elements, were 0.31 eV off, and 0.11 eV too low on average. Works between other compounds, and the distance, are unchecked. About a fifth of the library was added after this comparison: most of its magnets, ordered alloys and semimetals, every crystal of over 24 atoms, and those with Pr, Nd or a noble gas.", "properties": {"work of separation": {"bar": "missed, with an error in a change of 1.18 J/m², against a bar of 0.45 and 1.44 for predicting no change", "least_change_taken_as_resolved": "1.45 J/m²"}, "contact potential": {"bar": "missed, with an error in a change of 0.41 eV, against a bar of 0.30 and 0.82 for predicting no change", "least_change_taken_as_resolved": "0.45 eV"}}}, "warnings": ["The 4f electrons of Pr are held in the core, as for a trivalent atom, by pslibrary's PAW files with an added f projector that was set by agreement with VASP.", "Nothing tests how far the two crystals would react in time, or whether this interface could be grown. Other faces, endings or oxygen contents can give very different values."], "substrate": {"formula": "PrHg", "space_group": "Pm-3m", "lattice_lengths_A": [3.825, 3.825, 3.825], "face": "(111)", "cells_in_the_ending": 1, "outer_planes_before_relaxing": "Hg, Pr at 1.1 Å, Hg at 2.2 Å", "on_the_relaxed_bare_face": "each element's outermost atom lies at a depth of 0.0 Å for Hg and 0.8 Å for Pr", "bare_work_function_eV": 3.67}, "film": {"formula": "PdCu3", "space_group": "Pm-3m", "lattice_lengths_A": [3.665, 3.665, 3.665], "face": "(111)", "cells_in_the_ending": 1, "outer_planes_before_relaxing": "PdCu₃, PdCu₃ at 2.1 Å", "on_the_relaxed_bare_face": "each element's outermost atom lies at a depth of 0.0 Å for Pd and 0.1 Å for Cu", "note": "The lattice lengths are the unstrained crystal's, and the bare levels the strained film's.", "bare_work_function_eV": 4.83}, "fit": "1 cell of PdCu₃(111) on 1 of PrHg(111), with [1-10] along [10-1], in 25.3 Å² and 36 atoms; the film is strained by +4.4% and +4.4% in the plane and −2.6% along its normal", "values": {"work_of_separation_J_per_m2": 2.51, "shortest_distance_across_A": 2.62, "contact_potential_eV": 1.16}, "standard_errors": {"work_of_separation_J_per_m2": 0.07, "contact_potential_eV": 0.51, "shortest_distance_across_A": 0.03}, "definitions": {"work_of_separation_J_per_m2": "The energy to part the interface into two relaxed slabs, with the film still strained.", "shortest_distance_across_A": "The shortest distance between an atom of the substrate and one of the film.", "contact_potential_eV": "The film's work function less the substrate's, on the bare faces that join.", "standard_errors": "Rough allowances for tied endings, a field in a slab, charge in r²SCAN's bands or a semimetal's gap on the k-mesh. They aren't statistical, and leave out the method's own error."}, "search": ["the learned potential PET-MAD, with D3's dispersion, relaxed 32 placings of 2 pairs of endings, and has a work of separation of 2.57 J/m² for this one", "PrHg ends, before relaxing and in one cell of its face, in Hg, Pr at 1.1 Å, Hg at 2.2 Å", "PdCu₃ ends, before relaxing and in one cell of its face, in PdCu₃, PdCu₃ at 2.1 Å", "the potential has no spin, and was given La in place of Pr"], "other_endings": ["in the same DFT with PrHg ending in Pr, Hg at 1.1 Å, Pr at 2.2 Å, which ranks 0.12 J/m² behind: contact potential +2.19 eV and work of separation 2.37 J/m², with a bare work function of 2.64 eV for PrHg and Cu–Pr nearest across (its joined cell's furthest atom, of Cu, moved 0.65 Å)", "another pair of endings ties with the first, in this ranking or in the potential's alone, so its values could have come first"], "bonding": "shortest distance across 2.62 Å (Cu–Hg, the film's atom first); contacts within 1.17 times their covalent radii and 0.7 Å of both atoms' shortest: Cu–Hg 11.8 per nm² at 2.62 Å, Cu–Pr 11.8 per nm² at 3.02 Å", "structure": {"cell_A": [[5.41, 0.0, 0.0], [-2.705, 4.685, 0.0], [0.0, 0.0, 38.4]], "symbols": "Pr Hg Pr Hg Pr Hg Pr Hg Pr Hg Pr Hg Pd Cu Cu Cu Pd Cu Cu Cu Pd Cu Cu Cu Pd Cu Cu Cu Pd Cu Cu Cu Pd Cu Cu Cu", "substrate_atoms": 12, "positions_from_the_learned_potential_A": [[2.7, 4.67, 7.13], [-0.01, 3.11, 7.97], [2.7, 1.56, 9.27], [2.7, 4.68, 10.35], [-0.0, 3.12, 11.59], [2.7, 1.56, 12.72], [-0.0, 0.0, 13.83], [0.0, 3.13, 15.02], [2.71, 1.57, 15.97], [0.01, 0.01, 17.34], [0.01, 3.13, 18.67], [2.72, 1.57, 19.07], [2.72, 1.57, 31.27], [1.42, 3.95, 31.21], [-1.4, 3.95, 31.2], [0.01, 1.5, 31.2], [0.01, 3.13, 29.24], [1.38, 0.8, 29.21], [4.05, 0.8, 29.21], [2.71, 3.11, 29.21], [0.01, 0.01, 27.19], [-1.34, 2.35, 27.18], [1.36, 2.35, 27.18], [2.71, 0.0, 27.18], [2.72, 1.56, 25.11], [1.37, 3.91, 25.16], [-1.35, 3.91, 25.16], [0.01, 1.56, 25.16], [0.01, 3.13, 23.16], [1.3, 0.75, 23.1], [4.14, 0.74, 23.1], [2.72, 3.2, 23.1], [0.01, 0.0, 20.78], [4.05, 2.34, 21.19], [1.38, 2.34, 21.19], [2.72, 0.03, 21.19]], "relaxed_positions_A": [[2.7, 4.67, 7.13], [-0.01, 3.11, 7.97], [2.7, 1.56, 9.27], [2.7, 4.68, 10.35], [-0.0, 3.12, 11.59], [2.7, 1.56, 12.72], [0.0, 0.0, 13.83], [0.01, 3.12, 15.02], [2.7, 1.56, 15.94], [0.01, 0.0, 17.25], [0.02, 3.12, 18.56], [2.72, 1.56, 19.02], [2.71, 1.57, 31.23], [1.42, 3.95, 31.16], [-1.41, 3.95, 31.16], [0.01, 1.5, 31.16], [0.01, 3.13, 29.19], [1.38, 0.8, 29.17], [4.04, 0.8, 29.17], [2.71, 3.11, 29.17], [0.01, 0.01, 27.15], [-1.34, 2.35, 27.14], [1.35, 2.35, 27.13], [2.71, 0.0, 27.13], [2.72, 1.57, 25.06], [1.37, 3.91, 25.12], [-1.35, 3.91, 25.12], [0.01, 1.56, 25.12], [0.02, 3.12, 23.12], [1.3, 0.74, 23.06], [4.14, 0.74, 23.05], [2.72, 3.2, 23.05], [0.01, 0.0, 20.76], [4.06, 2.34, 21.14], [1.38, 2.34, 21.13], [2.72, 0.01, 21.14]], "largest_force_eV_per_A": 0.023}, "run_times": ["structure search with the learned potential PET-MAD and D3 (36 atoms): 104 s on 16 vCPUs (AMD EPYC).", "r²SCAN+rVV10 relaxation of a slab in our DFT code, 5 runs (12 to 36 atoms): 39 to 159 s each on 16 vCPUs (Intel Xeon).", "r²SCAN+rVV10 single point of a slab in our DFT code, 5 runs (12 to 36 atoms): 23 to 137 s each on 16 vCPUs (Intel Xeon)."]}